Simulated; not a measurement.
{"formula": "SmNiAs", "space_group": "P-6m2", "property": "orbital make-up of the electronic states", "method": {"name": "r²SCAN, with Löwdin's projections of the states", "program": "our DFT code", "known_error": "In our tests on 61 crystals, our DFT code and VASP agreed within 0.05 eV on a centre and 1 point on a share nine times in ten, but another choice of orbitals often changes a share by 10 to 60% of itself, and typically moves a centre by 0.1 eV, or by 0.3 for an early metal's d and 0.7 for a metal's p."}, "notes": ["Our DFT code projects the states on free atoms' orbitals, made orthogonal by Löwdin's method, and our own script averages over energy, so counts and shares are approximate.", "A shell's centre is the mean energy of the middle 80% of its filled states, over all its element's atoms, and its marks are the means around their 10% and 90% points. Its count includes its share of the bonds, so a formally empty shell has one too.", "Energies are from the Fermi level, and states are counted down to −12 eV, or −17 for Sm 5d, As 4s and As 4p. A shell may have gaps between its marks, so its centre is a mean and needn't be a level. Weight in a distant band can pull a mark far out, and the centre too.", "Densities of states are of both spins, and are converged to about 5%, except beside narrow peaks and in dips. Those at the Fermi level are averaged over about 0.1 eV, so beside a steep edge they take in its tail.", "The rest of the states lies in shells that aren't named, such as most elements' outer s, or in no orbital, as between the atoms. Most metals' empty p shells aren't projected on, so their neighbours' counts and shares take in part of that weight.", "The d shell of Sm is wide enough to take in part of the neighbours' states, so its weight in the filled states and at the Fermi level can be too high.", "The remaining notes are on the crystal's structure and ground state.", "A real form can lie above another if it is made at high pressure or temperature. DFT can also misrank two forms, as r²SCAN puts rutile above anatase, and hcp Co above bcc.", "Sm is calculated as trivalent, with its 4f electrons held in the core, so their moment and levels are left out. Its PAW file is pslibrary's, regenerated with an added f projector that was set by agreement with VASP."], "caution": "The crystal's structure or ground state is in some doubt; see the notes after the results.", "values": {"filled_shells": {"Sm 5d": {"electrons_per_atom": 2.2, "centre_eV": -2.64, "lower_mark_eV": null, "upper_mark_eV": -0.4}, "Ni 3d": {"electrons_per_atom": 8.9, "centre_eV": -1.7, "lower_mark_eV": -3.3, "upper_mark_eV": -0.8}, "As 4s": {"electrons_per_atom": 1.5, "centre_eV": -11.47, "lower_mark_eV": -11.9, "upper_mark_eV": -9.4}, "As 4p": {"electrons_per_atom": 3.9, "centre_eV": -3.56, "lower_mark_eV": -5.3, "upper_mark_eV": -0.9}}, "states_at_the_fermi_level_per_eV_per_atom": 0.55, "mean_states_per_eV_per_atom_in_ranges_from_the_fermi_level": {"−1.5 to 0 eV": 1.11, "−0.3 to 0 eV": 0.58, "0 to 0.3 eV": 0.42, "0 to 1.5 eV": 0.42}, "shares_at_the_fermi_level_percent": {"Sm 5d": 46, "Ni 3d": 27, "As 4p": 13, "As 4s": 1, "the rest": 13}, "states_at_the_fermi_level_per_eV_per_atom_of_its_element": {"Sm 5d": 0.77, "Ni 3d": 0.45, "As 4s": 0.009, "As 4p": 0.21}}, "structure": {"cell": {"a": 4.056, "c": 4.007}, "sites": [["Sm", "1a", 0, 0, 0], ["Ni", "1d", "1/3", "2/3", 0.5], ["As", "1f", "2/3", "1/3", 0.5]], "relaxed_in": "r²SCAN", "starting_structure": "a calculated one from the Materials Project"}, "ground_state": {"method": "r²SCAN", "program": "our DFT code", "energy_above_hull_meV_per_atom": 45, "magnetic_order_without_4f_moments": "none"}, "notes_on_the_results": {"notes": ["Part of Sm 5d lies far down, among the s bands, which pull its lower mark down to −8.1 eV, so that isn't given as a value.", "Within 1.5 eV of the Fermi level the density of states, per eV and atom and averaged over about 0.1 eV, is highest (2.01) at −1.30 eV. It stays above half of that from −2.03 to −0.63 eV, which reaches beyond those 1.5 eV. Within 1.5 eV of the Fermi level it is lowest (0.20) at the upper end of that range.", "The remaining notes are on the crystal's structure and ground state.", "Another structure of this formula, one built by analogy with a form of SmPdAs, in space group P6_3/mmc, lies 9 meV per atom below the crystal."]}, "run_times": {"this_property": ["Our DFT code, r²SCAN single point with density of states (3 atoms, 900 k-points, 5,776-point k-mesh for the density of states): 27 s on 4 vCPUs (AMD EPYC)."]}}